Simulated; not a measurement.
{"formula": "Ir2ZrIn", "space_group": "I4/mmm", "property": "plasma frequency and Fermi velocity", "method": {"name": "r²SCAN", "program": "The DFT code and BoltzTraP2 26.3.1", "known_error": "In our tests on 28 metals, its plasma frequencies missed the measured ones by 13% in the median and were mostly too high, most of all in the magnets Fe and FeSn, at 1.7 and 2.6 times the measured."}, "notes": ["BoltzTraP2 interpolated the bands from 288 irreducible k-points. The sums over the Fermi surface are at 300 K, without spin–orbit coupling. The plasma frequency is Drude's, unscreened. All electrons are taken to have one mean free path λ, which isn't calculated. Correlations that make electrons heavier are left out."], "caution": "Some of these results are doubtful; see the notes after them.", "values": {"plasma_frequency_eV": 5.22, "rms_fermi_velocity_1e5_m_per_s": 8.73, "resistivity_times_mean_free_path_1e-16_ohm_m2": 16.0, "lowest_plasma_frequency_eV": 2.26, "highest_plasma_frequency_eV": 8.45, "resistivity_times_mean_free_path_along_best_axis_1e-16_ohm_m2": 6.22, "resistivity_times_mean_free_path_along_worst_axis_1e-16_ohm_m2": 74.7}, "structure": {"cell": {"a": 4.329, "c": 7.295}, "sites": [["Ir", "4d", 0, 0.5, 0.25], ["Zr", "2a", 0, 0, 0], ["In", "2b", 0, 0, 0.5]], "relaxed_in": "r²SCAN", "starting_structure": "a calculated one from the Alexandria database"}, "ground_state": {"method": "r²SCAN", "program": "dft", "energy_above_hull_meV_per_atom": 0, "magnetic_order": "none"}, "notes_on_the_results": {"notes": ["The plasma frequency is 2.26 eV in the ab plane and 8.45 along c, with a root mean square of 5.22. On their own k-mesh, these sums have 0.23 states per eV and atom at the Fermi level.", "The resistivity times λ is 74.7 × 10⁻¹⁶ Ω m² in the ab plane and 6.22 along c, with a harmonic mean of 16.0.", "Its free electrons move almost only along one direction. Such a metal often opens a gap by a Peierls distortion, which needs a larger cell or less symmetry than the relaxation allows.", "The remaining notes are on the crystal's structure and ground state.", "The crystal's relaxation began in space group Fm-3m with 4 atoms in the primitive cell, and didn't keep that symmetry."]}, "run_times": {"this_property": ["r²SCAN single point with band energies, 3 runs (4 atoms, 9×9×9 k-mesh): from 20 s (bands at 105 k-points) to 25 s (bands at 320 k-points) on 4 vCPUs (Intel Xeon), summing to 69 s.", "BoltzTraP2, band interpolation and Boltzmann transport, 2 runs (4 atoms, 3 bands): 7 s (288 irreducible k-points) and 8 s (105 irreducible k-points) on 4 vCPUs (AMD EPYC).", "Together these used 5.6 vCPU-minutes."]}}